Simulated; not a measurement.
{"formula": "AuSeO4", "space_group": "P-1", "property": "orbital make-up of the electronic states", "method": {"name": "r²SCAN+rVV10, with Löwdin's projections of the states", "program": "our DFT code", "known_error": "In our tests on 61 crystals, our DFT code and VASP agreed within 0.05 eV on a centre and 1 point on a share nine times in ten, but another choice of orbitals often changes a share by 10 to 60% of itself, and typically moves a centre by 0.1 eV, or by 0.3 for an early metal's d and 0.7 for a metal's p."}, "notes": ["Our DFT code projects the states on free atoms' orbitals, made orthogonal by Löwdin's method, and our own script averages over energy, so counts and shares are approximate.", "A shell's centre is the mean energy of the middle 80% of its filled states, over all its element's atoms, and its marks are the means around their 10% and 90% points. Its count includes its share of the bonds, so a formally empty shell has one too.", "What a shell has below the lowest energy that is counted, as in the 2s bands of N, O and F, is left out, so its count can be short.", "Energies are from the valence-band top, and states are counted down to −12 eV. A shell may have gaps between its marks, so its centre is a mean and needn't be a level. Weight in a distant band can pull a mark far out, and the centre too.", "The shares of the highest filled and the lowest empty state are means over any states that are degenerate with them. Those within 0.3 eV can differ, since a flatter band nearby can outweigh that state.", "The rest of the states lies in shells that aren't named, such as most elements' outer s, or in no orbital, as between the atoms. Most metals' empty p shells aren't projected on, so their neighbours' counts and shares take in part of that weight.", "These states are calculated without spin–orbit coupling, which would split Au 5d and Se 4p."], "caution": "The crystal's structure or ground state is in some doubt; see the notes after the results.", "values": {"filled_shells": {"Au 5d": {"electrons_per_atom": 9.1, "centre_eV": -3.12, "lower_mark_eV": -6.9, "upper_mark_eV": -0.8}, "Se 4p": {"electrons_per_atom": 1.5, "centre_eV": -7.35, "lower_mark_eV": -9.0, "upper_mark_eV": -4.1}, "O 2p": {"electrons_per_atom": 4.7, "centre_eV": -4.5, "lower_mark_eV": -8.1, "upper_mark_eV": -2.3}}, "shares_within_0.3_eV_of_the_valence_band_top_percent": {"Au 5d": 54, "O 2p": 23, "Se 4p": 1, "the rest": 21}, "shares_within_0.3_eV_of_the_conduction_band_bottom_percent": {"O 2p": 48, "Au 5d": 41, "Se 4p": 2, "the rest": 8}, "shares_of_the_highest_filled_state_percent": {"Au 5d": 55, "O 2p": 24, "Se 4p": 1, "the rest": 20}, "shares_of_the_lowest_empty_state_percent": {"O 2p": 50, "Au 5d": 38, "Se 4p": 3, "the rest": 9}}, "structure": {"cell": {"a": 4.874, "b": 5.095, "c": 8.093, "alpha": 91.05, "beta": 99.63, "gamma": 111.78}, "sites": [["Au", "1a", 0, 0, 0], ["Au", "1g", 0, 0.5, 0.5], ["Se", "2i", 0.4284, 0.047, 0.7422], ["O", "2i", 0.2059, 0.7073, 0.7356], ["O", "2i", 0.2014, 0.9048, 0.2142], ["O", "2i", 0.3829, 0.2122, 0.5798], ["O", "2i", 0.3863, 0.2019, 0.9202]], "relaxed_in": "r²SCAN+rVV10", "starting_structure": "a calculated one from the Alexandria database"}, "ground_state": {"method": "r²SCAN+rVV10", "program": "our DFT code", "energy_above_hull_meV_per_atom": 110, "magnetic_order": "none"}, "notes_on_the_results": {"notes": ["The remaining notes are on the crystal's structure and ground state.", "In r²SCAN+rVV10, a gap as narrow as this crystal's is often half the real one, or less."]}, "run_times": {"this_property": ["Our DFT code, r²SCAN+rVV10 single point with density of states (12 atoms, 168 k-points, 1,092-point k-mesh for the density of states): 39 s on 16 vCPUs (AMD EPYC)."]}}